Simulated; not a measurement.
{"series": "Responses to fields and strains: Al0.67Sc0.33N with n Y on cation sites, in a cell of 48 formula units, as a film at +2% strain", "what_changes": "the number n", "about": "These values are gathered from the members' own records, and the series may have further members that aren't given here. A pair of members is compared in the methods that have both. The methods disagree on it if two put it in opposite orders, each by more than any stated margin, and it's otherwise too close to tell if one is within that margin. Signs are counted likewise. A percentage is null where the mean size is within the margin. Agreement between methods doesn't show that they're right.", "quantities": [{"quantity": "the wurtzite phase's static permittivity along c", "methods_and_checks": ["DFT, for one domain at 0 K, from structures that the learned potential PET-MAD proposed. Each functional has its own relaxations. Against measurements, the static permittivity of stress-free cells in r²SCAN+rVV10 had errors of −35 to +15% (9 values) in AlN and its alloys."], "members": [{"member": "n = 0 (Al32Sc16N48)", "r²SCAN+rVV10": 14.95, "r²SCAN": 14.81, "PBEsol": 16.49, "LDA": 16.45}, {"member": "n = 4 (Al28Sc16Y4N48)", "r²SCAN+rVV10": 16.05, "r²SCAN": 15.92, "PBEsol": 17.81, "LDA": 17.76}, {"member": "n = 8 (Al24Sc16Y8N48)", "r²SCAN+rVV10": 18.51, "r²SCAN": 18.23, "PBEsol": 21.27, "LDA": 21.84}], "agreement": {"margin": 0.05, "all methods": {"on_each_member's_sign": {"agree": 3, "disagree": 0}, "on_each_pair's_order": {"agree": 3, "disagree": 0}}, "r²SCAN against r²SCAN+rVV10": {"on_each_member's_sign": {"agree": 3, "disagree": 0}, "on_each_pair's_order": {"agree": 3, "disagree": 0}, "mean_difference": -0.183, "mean_absolute_difference_as_percent_of_the_mean_size": 1.1, "mean_absolute_difference_in_changes_between_members_as_percent_of_their_mean_size": 4.2}, "PBEsol against r²SCAN+rVV10": {"on_each_member's_sign": {"agree": 3, "disagree": 0}, "on_each_pair's_order": {"agree": 3, "disagree": 0}, "mean_difference": 2.02, "mean_absolute_difference_as_percent_of_the_mean_size": 12.2, "mean_absolute_difference_in_changes_between_members_as_percent_of_their_mean_size": 34.3}, "LDA against r²SCAN+rVV10": {"on_each_member's_sign": {"agree": 3, "disagree": 0}, "on_each_pair's_order": {"agree": 3, "disagree": 0}, "mean_difference": 2.18, "mean_absolute_difference_as_percent_of_the_mean_size": 13.2, "mean_absolute_difference_in_changes_between_members_as_percent_of_their_mean_size": 51.4}}}, {"quantity": "the wurtzite phase's e33, in C/m²", "methods_and_checks": ["DFT, for one domain at 0 K, from structures that the learned potential PET-MAD proposed. Each functional has its own relaxations. Against measurements, the constants e of stress-free cells in r²SCAN+rVV10 had errors of −13 to +24% (14 values) in AlN and its alloys."], "members": [{"member": "n = 0 (Al32Sc16N48)", "r²SCAN+rVV10": 3.29, "r²SCAN": 3.17, "PBEsol": 3.61, "LDA": 3.81}, {"member": "n = 4 (Al28Sc16Y4N48)", "r²SCAN+rVV10": 3.32, "r²SCAN": 3.2, "PBEsol": 3.66, "LDA": 3.86}, {"member": "n = 8 (Al24Sc16Y8N48)", "r²SCAN+rVV10": 3.54, "r²SCAN": 3.4, "PBEsol": 3.99, "LDA": 4.24}], "agreement": {"margin": 0.015, "all methods": {"on_each_member's_sign": {"agree": 3, "disagree": 0}, "on_each_pair's_order": {"agree": 3, "disagree": 0}}, "r²SCAN against r²SCAN+rVV10": {"on_each_member's_sign": {"agree": 3, "disagree": 0}, "on_each_pair's_order": {"agree": 3, "disagree": 0}, "mean_difference": -0.127, "mean_absolute_difference_as_percent_of_the_mean_size": 3.7, "mean_absolute_difference_in_changes_between_members_as_percent_of_their_mean_size": 8.0}, "PBEsol against r²SCAN+rVV10": {"on_each_member's_sign": {"agree": 3, "disagree": 0}, "on_each_pair's_order": {"agree": 3, "disagree": 0}, "mean_difference": 0.37, "mean_absolute_difference_as_percent_of_the_mean_size": 10.9, "mean_absolute_difference_in_changes_between_members_as_percent_of_their_mean_size": 52.0}, "LDA against r²SCAN+rVV10": {"on_each_member's_sign": {"agree": 3, "disagree": 0}, "on_each_pair's_order": {"agree": 3, "disagree": 0}, "mean_difference": 0.587, "mean_absolute_difference_as_percent_of_the_mean_size": 17.3, "mean_absolute_difference_in_changes_between_members_as_percent_of_their_mean_size": 72.0}}}, {"quantity": "the wurtzite phase's d33 with its plane clamped, in pm/V", "methods_and_checks": ["DFT, for one domain at 0 K, from structures that the learned potential PET-MAD proposed. Each functional has its own relaxations. Against measurements, the constants d of stress-free cells in r²SCAN+rVV10 had errors of −22 to +28% (9 values) in AlN and its alloys."], "members": [{"member": "n = 0 (Al32Sc16N48)", "r²SCAN+rVV10": 20.3, "r²SCAN": 19.09, "PBEsol": 26.54, "LDA": 27.8}, {"member": "n = 4 (Al28Sc16Y4N48)", "r²SCAN+rVV10": 21.48, "r²SCAN": 20.27, "PBEsol": 28.09, "LDA": 29.03}, {"member": "n = 8 (Al24Sc16Y8N48)", "r²SCAN+rVV10": 24.19, "r²SCAN": 22.96, "PBEsol": 31.79, "LDA": 32.14}], "agreement": {"margin": 0.05, "all methods": {"on_each_member's_sign": {"agree": 3, "disagree": 0}, "on_each_pair's_order": {"agree": 3, "disagree": 0}}, "r²SCAN against r²SCAN+rVV10": {"on_each_member's_sign": {"agree": 3, "disagree": 0}, "on_each_pair's_order": {"agree": 3, "disagree": 0}, "mean_difference": -1.22, "mean_absolute_difference_as_percent_of_the_mean_size": 5.5, "mean_absolute_difference_in_changes_between_members_as_percent_of_their_mean_size": 0.5}, "PBEsol against r²SCAN+rVV10": {"on_each_member's_sign": {"agree": 3, "disagree": 0}, "on_each_pair's_order": {"agree": 3, "disagree": 0}, "mean_difference": 6.82, "mean_absolute_difference_as_percent_of_the_mean_size": 31.0, "mean_absolute_difference_in_changes_between_members_as_percent_of_their_mean_size": 35.0}, "LDA against r²SCAN+rVV10": {"on_each_member's_sign": {"agree": 3, "disagree": 0}, "on_each_pair's_order": {"agree": 3, "disagree": 0}, "mean_difference": 7.67, "mean_absolute_difference_as_percent_of_the_mean_size": 34.9, "mean_absolute_difference_in_changes_between_members_as_percent_of_their_mean_size": 11.6}}}, {"quantity": "the wurtzite phase's thickness coupling kt², in %", "methods_and_checks": ["DFT, for one domain at 0 K, from structures that the learned potential PET-MAD proposed. Each functional has its own relaxations. Against measurements, the coupling of stress-free cells in r²SCAN+rVV10 had errors of −4 to +94% (7 values) in AlN and its alloys."], "members": [{"member": "n = 0 (Al32Sc16N48)", "r²SCAN+rVV10": 33.6, "r²SCAN": 31.6, "PBEsol": 39.6, "LDA": 42.1}, {"member": "n = 4 (Al28Sc16Y4N48)", "r²SCAN+rVV10": 33.4, "r²SCAN": 31.5, "PBEsol": 39.5, "LDA": 41.6}, {"member": "n = 8 (Al24Sc16Y8N48)", "r²SCAN+rVV10": 34.3, "r²SCAN": 32.6, "PBEsol": 40.3, "LDA": 41.3}], "agreement": {"margin": 0.15, "all methods": {"on_each_member's_sign": {"agree": 3, "disagree": 0}, "on_each_pair's_order": {"agree": 0, "disagree": 2, "too_close_to_tell": 1}}, "r²SCAN against r²SCAN+rVV10": {"on_each_member's_sign": {"agree": 3, "disagree": 0}, "on_each_pair's_order": {"agree": 2, "disagree": 0, "too_close_to_tell": 1}, "mean_difference": -1.87, "mean_absolute_difference_as_percent_of_the_mean_size": 5.5, "mean_absolute_difference_in_changes_between_members_as_percent_of_their_mean_size": 33.3}, "PBEsol against r²SCAN+rVV10": {"on_each_member's_sign": {"agree": 3, "disagree": 0}, "on_each_pair's_order": {"agree": 2, "disagree": 0, "too_close_to_tell": 1}, "mean_difference": 6.03, "mean_absolute_difference_as_percent_of_the_mean_size": 17.9, "mean_absolute_difference_in_changes_between_members_as_percent_of_their_mean_size": 11.1}, "LDA against r²SCAN+rVV10": {"on_each_member's_sign": {"agree": 3, "disagree": 0}, "on_each_pair's_order": {"agree": 1, "disagree": 2}, "mean_difference": 7.9, "mean_absolute_difference_as_percent_of_the_mean_size": 23.4, "mean_absolute_difference_in_changes_between_members_as_percent_of_their_mean_size": 166.7}}}, {"quantity": "the wurtzite phase's C33, in GPa", "methods_and_checks": ["DFT, for one domain at 0 K, from structures that the learned potential PET-MAD proposed. Each functional has its own relaxations. Against measurements, the stiffness of stress-free cells in r²SCAN+rVV10 had errors of −16 to +14% (19 values) in AlN and its alloys."], "members": [{"member": "n = 0 (Al32Sc16N48)", "r²SCAN+rVV10": 162.0, "r²SCAN": 166.0, "PBEsol": 136.0, "LDA": 137.0}, {"member": "n = 4 (Al28Sc16Y4N48)", "r²SCAN+rVV10": 155.0, "r²SCAN": 158.0, "PBEsol": 130.0, "LDA": 133.0}, {"member": "n = 8 (Al24Sc16Y8N48)", "r²SCAN+rVV10": 146.0, "r²SCAN": 148.0, "PBEsol": 126.0, "LDA": 132.0}], "agreement": {"margin": 1.5, "all methods": {"on_each_member's_sign": {"agree": 3, "disagree": 0}, "on_each_pair's_order": {"agree": 2, "disagree": 0, "too_close_to_tell": 1}}, "r²SCAN against r²SCAN+rVV10": {"on_each_member's_sign": {"agree": 3, "disagree": 0}, "on_each_pair's_order": {"agree": 3, "disagree": 0}, "mean_difference": 3.0, "mean_absolute_difference_as_percent_of_the_mean_size": 1.9, "mean_absolute_difference_in_changes_between_members_as_percent_of_their_mean_size": 12.5}, "PBEsol against r²SCAN+rVV10": {"on_each_member's_sign": {"agree": 3, "disagree": 0}, "on_each_pair's_order": {"agree": 3, "disagree": 0}, "mean_difference": -23.7, "mean_absolute_difference_as_percent_of_the_mean_size": 15.3, "mean_absolute_difference_in_changes_between_members_as_percent_of_their_mean_size": 37.5}, "LDA against r²SCAN+rVV10": {"on_each_member's_sign": {"agree": 3, "disagree": 0}, "on_each_pair's_order": {"agree": 2, "disagree": 0, "too_close_to_tell": 1}, "mean_difference": -20.3, "mean_absolute_difference_as_percent_of_the_mean_size": 13.2, "mean_absolute_difference_in_changes_between_members_as_percent_of_their_mean_size": 68.8}}}]}